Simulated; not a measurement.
{"formula": "TiVRhAl", "space_group": "F-43m", "property": "relaxed structure and formation energy", "method": {"name": "r²SCAN", "program": "dft", "known_error": "On alloys and other crystals with few anions or none in our tests, it missed measured formation enthalpies by 0.05 eV per atom and volumes by 1.5% on average. Its competing phases and elements may have used any of our builds. Put on one zero, their energies agreed within 0.13 meV per atom in nine of ten, but about one magnetic run in fifty ended in another state."}, "notes": ["A learned potential took the relaxation's first steps, and DFT finished it. No distortion of lower symmetry was looked for, except any that an order of spins or orbitals brings, so the crystal may be unstable against one.", "The hull is built from a list of measured and predicted phases of these elements, in the same method. Most of those were relaxed by a learned potential and then loosely by DFT, which in a few left the potential's cell as it was.", "In our tests the cohesive energies of 22 transition metals missed by 0.4 eV per atom on average, and a compound carries its elements' errors in proportion.", "Our list of phases has no other structure of this formula, so none was compared.", "In an intermetallic compound, boride, carbide or silicide of a transition metal, the gap in r²SCAN can be too wide as well as too narrow.", "r²SCAN can choose the wrong magnetic order, or give one to a crystal that really has none."], "values": {"formation_energy_eV_per_atom": -0.77, "energy_above_hull_meV_per_atom": 0, "cohesive_energy_eV_per_atom": 5.37, "band_gap_eV": 0.44, "gap_is_direct": false, "least_direct_gap_eV": 0.81, "density_g_per_cm3": 6.54, "volume_Å3_per_atom": 14.52, "magnetic_order": "ferromagnetic", "kind_of_order_is_decided_in_this_method": true, "net_moment_μB_per_formula_unit": 3.0, "dimensions_of_bonding": 3, "is_polar": false, "nearest_neighbours_Å": {"Ti–Rh": 2.66, "Ti–V": 2.66, "V–Al": 2.66}, "neighbours": {"Ti": "4 Rh at 2.66 Å, 4 V at 2.66 Å and 6 Al at 3.07 Å", "V": "4 Ti at 2.66 Å, 4 Al at 2.66 Å and 6 Rh at 3.07 Å", "Rh": "4 Ti at 2.66 Å, 4 Al at 2.66 Å and 6 V at 3.07 Å", "Al": "4 V at 2.66 Å, 4 Rh at 2.66 Å and 6 Ti at 3.07 Å"}, "lowest_mixture_of_other_formulas": [{"formula": "V3Al", "space_group": "Fm-3m", "share_of_atoms": 0.333, "formation_energy_eV_per_atom": -0.278, "structure_is_from": "our own calculations"}, {"formula": "Ti13Rh8Al9", "space_group": "R3m", "share_of_atoms": 0.312, "formation_energy_eV_per_atom": -0.801, "structure_is_by_analogy": true}, {"formula": "Rh2TiAl", "space_group": "I4/mmm", "share_of_atoms": 0.292, "formation_energy_eV_per_atom": -1.077, "structure_is_from": "OQMD"}, {"formula": "Ti2Rh", "space_group": "I4/mmm", "share_of_atoms": 0.062, "formation_energy_eV_per_atom": -0.667, "structure_is_from": "the Materials Project"}], "energy_above_that_mixture_meV_per_atom": -71}, "structure": {"cell": {"a": 6.148}, "sites": [["Ti", "4a", 0, 0, 0], ["V", "4c", 0.25, 0.25, 0.25], ["Rh", "4d", 0.75, 0.75, 0.75], ["Al", "4b", 0.5, 0.5, 0.5]], "relaxed_in": "r²SCAN", "before_relaxation": {"source": "a calculated one from the Alexandria database", "space_group": "F-43m", "cell": {"a": 6.173}, "sites": [["Ti", "4a", 0, 0, 0], ["V", "4c", 0.25, 0.25, 0.25], ["Rh", "4d", 0.75, 0.75, 0.75], ["Al", "4b", 0.5, 0.5, 0.5]]}}, "notes_on_the_results": {"notes": ["The formation energy is relative to ω-Ti (lower in r²SCAN than its usual form), bcc V, fcc Rh and fcc Al.", "The band gap runs from the top of the valence bands at Γ in the majority spin to the bottom of the conduction bands at a point near k = (0.52, 0.52, 0) in the other. The least direct gap within one spin lies at Γ. Here k is in the reciprocal axes of the conventional cell."]}, "run_times": {"relaxation_and_ground_state": ["The learned potential PET-OMat, first guess at the structure, which DFT may not use (4 atoms): 9 s on 4 vCPUs (AMD EPYC).", "r²SCAN single point, 12 runs: from 6 s (4 atoms, 6×6×6 k-mesh, spin-polarised) to 23 s (16 atoms, 128 k-points, spin-polarised, light settings) on 4 vCPUs (AMD EPYC), summing to 2.3 min.", "r²SCAN relaxation (4 atoms, 7×7×7 k-mesh, spin-polarised, 4 steps): 9 s on 4 vCPUs (AMD EPYC).", "r²SCAN relaxation (8 atoms, 392 k-points, spin-polarised, 5 steps): 10 s on 16 vCPUs (AMD EPYC).", "r²SCAN single point with band energies, 2 runs (4 atoms, 9×9×9 k-mesh, spin-polarised): 8 s (bands at 9 k-points) and 11 s (bands at 74 k-points) on 4 vCPUs (AMD EPYC).", "Together these used 14 vCPU-minutes."]}}